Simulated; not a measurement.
{"formula": "GeO2", "space_group": "P3_121", "property": "a dopant's or impurity's charge states, levels and formation energy", "of": {"defect": "Mn on Ge's site"}, "series": ["Guests on Ge's site in GeO2 (P3_121)", "Mn on Ge's site in different crystals"], "results": {"r²SCAN": {"method": {"name": "r²SCAN supercell at one k-point, searched from several starting structures in PBEsol, corrected for its size, and set against HSE06's band edges, with the energies of the states that are stable or nearly so from a larger supercell of 162 atoms", "program": "VASP 6.6.1 for the supercells and the alignment of the band edges, and our DFT code for the host's permittivities, gap in HSE06 and competing phases, with our own scripts for the search, the relaxations and the size correction", "known_error": "As it's run here, against 45 measured levels of 3d metals on a site (19 in Si or Ge), this method was 0.21 eV off on average, or 17% of the gap (101% at worst), and mostly too high, where guessing mid-gap is 24% off. Any that it didn't find in the gap (8) count as at its edge. That missed our pass mark, since it often mistook the change from one guest to another. As it's run here, 30 levels of 3d metals were 0.19 eV from measured ones on average, or 22% of their mean depth, and mostly too high. Any that it didn't find in the gap (1) count as at its edge. The tests of the method as it's run here weren't blind: the calculation, and our rules for which values count, were refined after results on those cases had been seen, though nothing was fitted to them. With earlier builds and no larger supercell, a blind test passed our mark on 28 levels of Ti to Cu, nearly all in tetrahedral semiconductors, whose depths were 0.18 eV from measured ones on average (21% of the mean depth), though both in gaps of over 3.5 eV were 0.8 eV too high. Formation energies were checked only for 8 interstitial 3d metals in Si, and were 0.43 eV (16%) from measured ones on average, and mostly too low.", "formation_energies": "They are VASP's, all lowered by 0.01 eV, which is our DFT code's difference from it on single points at a charge of 0, each with its own elements. That is because VASP's PAW files here are lighter."}, "values": {"host_band_gap_in_HSE06_eV": 5.49, "stable_charges": [2, 1, 0, -1], "further_charges_may_be_stable": true, "transition_levels": [{"charges": "+2/+1", "above_valence_band_eV": 0.45, "below_conduction_band_eV": 5.04}, {"charges": "+1/0", "above_valence_band_eV": 2.47, "below_conduction_band_eV": 3.02}, {"charges": "0/-1", "above_valence_band_eV": 3.99, "below_conduction_band_eV": 1.5}], "formation_energy_with_fermi_level_at_valence_band_top_eV": {"+3": -0.56, "+2": -0.86, "+1": -0.41, "0": 2.06, "-1": 6.04, "-2": 11.55}, "formation_energy_with_fermi_level_in_mid_gap_eV": 2.06, "growth_for_these_energies": {"favours_the_defect": "most", "chemical_potentials_from_elements_at_0_K_eV": {"Mn": -4.29, "Ge": -3.08}, "in_equilibrium_with": ["solid MnGe₂O₆ from Alexandria"]}, "unpaired_electrons": {"+2": 1, "+1": 2, "0": 3, "-1": 4}, "capture_of_a_carrier": {"charge_before": 1, "captures": "electron", "zero_phonon_line_eV": 3.02, "relaxation_energy_eV": 1.16, "mean_phonon_energy_meV": 90, "huang_rhys_factor": null, "classical_barrier_to_nonradiative_capture_eV": 0.75, "emission_peak_if_radiative_eV": 1.86, "emission_width_at_300_K_eV": 0.78}}, "bader_charges": {"method": "Bader's partition of r²SCAN's density in our DFT code, on VASP's structures and spins, in units of e. They are usually much smaller than formal charges.", "by_the_cell's_charge": {"+2": {"guest": 2.1, "atom_that_it_replaces": 2.53, "nearest_neighbours": [{"element": "O", "count": 4, "mean_charge": -0.87, "in_the_perfect_crystal": -1.27}]}, "+1": {"guest": 2.06, "atom_that_it_replaces": 2.53, "nearest_neighbours": [{"element": "O", "count": 4, "mean_charge": -1.0, "in_the_perfect_crystal": -1.27}]}, "0": {"guest": 1.97, "atom_that_it_replaces": 2.53, "nearest_neighbours": [{"element": "O", "count": 4, "mean_charge": -1.12, "in_the_perfect_crystal": -1.27}]}, "−1": {"guest": 1.81, "atom_that_it_replaces": 2.53, "nearest_neighbours": [{"element": "O", "count": 4, "mean_charge": -1.22, "in_the_perfect_crystal": -1.27}]}}}, "second_code": {"method": "Our DFT code repeated the stable states in r²SCAN as single points on VASP's structures and spins, with its own PAW files and its own energies of the elements. It then searched each for a lower electronic state, with the spin free and the atoms held. The structures, the band edges, any change in a larger supercell and any hydrogen-like estimate are taken from the first calculation, so those aren't checked.", "levels_above_valence_band": {"(+2/+1)": {"VASP_eV": 0.45, "dft_eV": 0.45, "difference_as_percent_of_the_gap": 0.1}, "(+1/0)": {"VASP_eV": 2.47, "dft_eV": 2.49, "difference_as_percent_of_the_gap": 0.4}, "(0/−1)": {"VASP_eV": 3.99, "dft_eV": 3.98, "difference_as_percent_of_the_gap": -0.2}}, "formation_energy_from_the_elements_in_mid_gap": {"VASP_eV": 0.85, "dft_eV": 0.84, "difference_as_percent": -0.6}, "search_by_charge": {"+2": "It found no state more than 0.05 eV lower.", "+1": "It found no state more than 0.05 eV lower.", "0": "It found no state more than 0.05 eV lower.", "−1": "It found no state more than 0.05 eV lower."}}}, "HSE06": {"method": {"name": "HSE06 supercell at one k-point, with the atoms relaxed from where r²SCAN left them after a search in PBEsol, and also from where the other hybrid did, and corrected for its size, with r²SCAN's changes of energy in a larger supercell of 162 atoms", "program": "Our DFT code, after the semilocal runs in VASP 6.6.1, with our own scripts for the search, the relaxations and the size correction", "known_error": "As it's run here, against 45 measured levels of 3d metals on a site (19 in Si or Ge), this method was 0.18 eV off on average, or 16% of the gap (101% at worst), where guessing mid-gap is 24% off. Any that it didn't find in the gap (7) count as at its edge. That missed our pass mark, since it often mistook the change from one guest to another. As it's run here, 30 levels of 3d metals were 0.18 eV from measured ones on average, or 21% of their mean depth. Any that it didn't find in the gap (5) count as at its edge. The tests of the method as it's run here weren't blind: the calculation, and our rules for which values count, were refined after results on those cases had been seen, though nothing was fitted to them."}, "values": {"host_band_gap_eV": 5.59, "stable_charges": [1, 0, -1, -2], "transition_levels": [{"charges": "+1/0", "above_valence_band_eV": 1.99, "below_conduction_band_eV": 3.6}, {"charges": "0/-1", "above_valence_band_eV": 3.46, "below_conduction_band_eV": 2.12}, {"charges": "-1/-2", "above_valence_band_eV": 5.32, "below_conduction_band_eV": 0.26}], "capture_of_a_carrier": {"charge_before": -1, "captures": "hole", "zero_phonon_line_eV": 3.46, "relaxation_energy_eV": 1.2, "mean_phonon_energy_meV": 83, "huang_rhys_factor": 14.5, "classical_barrier_to_nonradiative_capture_eV": 1.06, "emission_peak_if_radiative_eV": 2.26, "emission_width_at_300_K_eV": 0.77}}}, "DD-RSH-CAM": {"method": {"name": "DD-RSH-CAM supercell at one k-point, with the atoms relaxed from where r²SCAN left them after a search in PBEsol, and also from where the other hybrid did, and corrected for its size, with r²SCAN's changes of energy in a larger supercell of 162 atoms", "program": "Our DFT code, after the semilocal runs in VASP 6.6.1, with our own scripts for the search, the relaxations and the size correction", "known_error": "As it's run here, against 42 measured levels of 3d metals on a site (19 in Si or Ge), this method was 0.23 eV off on average, or 19% of the gap (89% at worst), where guessing mid-gap is 24% off. Any that it didn't find in the gap (7) count as at its edge. That missed our pass mark, since it often mistook the change from one guest to another. It gave no value for 3 more. As it's run here, 27 levels of 3d metals were 0.44 eV from measured ones on average, or 51% of their mean depth. We count that as a miss. Any that it didn't find in the gap (7) count as at its edge. It gave no value for 3 more, which may be the harder ones. The tests of the method as it's run here weren't blind: the calculation, and our rules for which values count, were refined after results on those cases had been seen, though nothing was fitted to them."}, "values": {"host_band_gap_eV": 8.38, "stable_charges": [3, 1, 0, -1, -2], "transition_levels": [{"charges": "+3/+1", "above_valence_band_eV": 1.35, "below_conduction_band_eV": 7.03}, {"charges": "+1/0", "above_valence_band_eV": 2.3, "below_conduction_band_eV": 6.08}, {"charges": "0/-1", "above_valence_band_eV": 4.02, "below_conduction_band_eV": 4.36}, {"charges": "-1/-2", "above_valence_band_eV": 6.67, "below_conduction_band_eV": 1.71}], "capture_of_a_carrier": {"charge_before": 0, "captures": "electron", "zero_phonon_line_eV": 4.36, "relaxation_energy_eV": 1.55, "mean_phonon_energy_meV": 103, "huang_rhys_factor": 15.1, "classical_barrier_to_nonradiative_capture_eV": 1.28, "emission_peak_if_radiative_eV": 2.81, "emission_width_at_300_K_eV": 0.96}}}}, "formation_energy_from_the_elements_in_mid_gap": {"about": "The guest comes from its element at 0 K, and any atom that it replaces returns to its own, so no compound limits their chemical potentials. The Fermi level is in the middle of HSE06's gap, and each method has its own lowest charge there. The elements have r²SCAN's structures and magnetic orders in each method, but for weak moments and moves worth under 0.05 eV, and any change that r²SCAN found in a larger supercell is added in each. Unless it's noted otherwise, the r²SCAN and rev-vdW-DF2 values are VASP's, shifted by our DFT code's difference from it on single points in r²SCAN. The HSE06 value comes from the same code and supercells as its levels, with no dispersion forces. The rev-vdW-DF2 value comes from single points in VASP on r²SCAN's structures and spins, at each charge within 0.5 eV of the lowest in r²SCAN. HSE06's and rev-vdW-DF2's formation energies haven't been checked against measurements. The charge in mid-gap is 0 in r²SCAN, 0 in HSE06, +1 in rev-vdW-DF2. HSE06's value rests on elemental Mn, and a hybrid is poorly suited to a magnetic metal.", "r²SCAN": {"program": "VASP, shifted towards our DFT code", "charge": 0, "energy_eV": 0.84}, "HSE06": {"program": "our DFT code", "charge": 0, "energy_eV": 1.28, "by_charge_with_fermi_level_at_valence_band_top_eV": {"+1": -0.71, "0": 1.28, "−1": 4.74, "−2": 10.06}}, "rev-vdW-DF2": {"program": "VASP, shifted towards our DFT code", "charge": 1, "energy_eV": 0.73}, "agreement": {"on_the_sign": "they agree", "spread_eV": 0.55, "spread_as_percent_of_the_mean_size": 58}}, "explaining_quantities": {"about": "These are for the first supercell, and the charges that came out stable, except those whose energy is only an estimate. Each functional relaxes from the last one's structure, and stops once it's predicted to gain under 8 meV more (16 in r²SCAN, after its first step), so distances may be a few hundredths of an Å off its own minimum, or still the last one's. One k-point can split bonds that should be equal, by as much as 6% for a soft centre in a narrow gap, and so a splitting of that size doesn't show a real distortion. A guest's move off its site may be false too. Orbitals are Kohn–Sham ones at the supercell's one k-point, which misses the band edges, and count from that functional's own valence-band top with no correction for the cell's charge, so they aren't transition levels. The nearest atoms needn't all be bonded.", "host_band_edges_on_r²SCAN's_structure_with_the_mean_potentials_aligned": {"r²SCAN": {"valence_band_top_eV": 0.0, "conduction_band_bottom_eV": 4.24}, "HSE06": {"valence_band_top_eV": -0.88, "conduction_band_bottom_eV": 4.61}}, "host_static_permittivity_in_r²SCAN_principal_values": [5.9, 5.9, 6.0], "r²SCAN": {"moments_and_shares": "within VASP's atomic spheres", "nearest_atoms_of_the_replaced_atom_Å": {"O": [1.76, 1.76, 1.77, 1.77]}, "by_charge": {"+2": {"nearest_atoms_Å": {"O": [1.65, 1.65, 1.66, 1.66]}, "guest_off_its_site_Å": 0.07, "largest_move_of_a_host_atom_Å": 0.18, "the_cell's_moment_μB": 1, "moment_on_the_guest_μB": 0.98, "highest_filled_orbital": {"eV": 0.01, "percent_on_the_guest": 1}, "lowest_empty_orbital": {"eV": 0.33, "percent_on_the_guest": 52}}, "+1": {"nearest_atoms_Å": {"O": [1.69, 1.7, 1.7, 1.7]}, "guest_off_its_site_Å": 0.05, "largest_move_of_a_host_atom_Å": 0.11, "the_cell's_moment_μB": 2, "moment_on_the_guest_μB": 1.7, "highest_filled_orbital": {"eV": 0.44, "percent_on_the_guest": 46}, "lowest_empty_orbital": {"eV": 2.18, "percent_on_the_guest": 62}}, "0": {"nearest_atoms_Å": {"O": [1.76, 1.76, 1.77, 1.77]}, "guest_off_its_site_Å": 0.08, "largest_move_of_a_host_atom_Å": 0.14, "the_cell's_moment_μB": 3, "moment_on_the_guest_μB": 2.67, "highest_filled_orbital": {"eV": 1.67, "percent_on_the_guest": 58}, "lowest_empty_orbital": {"eV": 3.06, "percent_on_the_guest": 65}}, "-1": {"nearest_atoms_Å": {"O": [1.83, 1.83, 1.88, 1.88]}, "guest_off_its_site_Å": 0.21, "largest_move_of_a_host_atom_Å": 0.29, "the_cell's_moment_μB": 4, "moment_on_the_guest_μB": 3.59, "highest_filled_orbital": {"eV": 2.9, "percent_on_the_guest": 64}, "lowest_empty_orbital": {"eV": 4.09, "percent_on_the_guest": 67}}}}, "HSE06": {"moments_and_shares": "Hirshfeld's and Voronoi's, in our DFT code", "nearest_atoms_of_the_replaced_atom_Å": {"O": [1.74, 1.74, 1.74, 1.74]}, "by_charge": {"+1": {"nearest_atoms_Å": {"O": [1.67, 1.67, 1.67, 1.68]}, "guest_off_its_site_Å": 0.04, "largest_move_of_a_host_atom_Å": 0.1, "the_cell's_moment_μB": 2, "moment_on_the_guest_μB": 1.7, "highest_filled_orbital": {"eV": 0.02, "percent_on_the_guest": 22}, "lowest_empty_orbital": {"eV": 3.59, "percent_on_the_guest": 55}}, "0": {"nearest_atoms_Å": {"O": [1.75, 1.75, 1.75, 1.75]}, "guest_off_its_site_Å": 0.08, "largest_move_of_a_host_atom_Å": 0.14, "the_cell's_moment_μB": 3, "moment_on_the_guest_μB": 2.67, "highest_filled_orbital": {"eV": 1.2, "percent_on_the_guest": 39}, "lowest_empty_orbital": {"eV": 4.41, "percent_on_the_guest": 58}}, "-1": {"nearest_atoms_Å": {"O": [1.87, 1.87]}, "guest_off_its_site_Å": 0.19, "largest_move_of_a_host_atom_Å": 0.29, "the_cell's_moment_μB": 4, "moment_on_the_guest_μB": 3.6, "highest_filled_orbital": {"eV": 2.35, "percent_on_the_guest": 44}, "lowest_empty_orbital": {"eV": 5.73, "percent_on_the_guest": 60}}, "-2": {"nearest_atoms_Å": {"O": [2.0, 2.0, 2.02, 2.02]}, "guest_off_its_site_Å": 0.2, "largest_move_of_a_host_atom_Å": 0.42, "the_cell's_moment_μB": 5, "moment_on_the_guest_μB": 4.56, "highest_filled_orbital": {"eV": 3.66, "percent_on_the_guest": 62}, "lowest_empty_orbital": {"eV": 6.29, "percent_on_the_guest": 0}}}}, "DD-RSH-CAM": {"moments_and_shares": "Hirshfeld's and Voronoi's, in our DFT code", "nearest_atoms_of_the_replaced_atom_Å": {"O": [1.71, 1.71, 1.72, 1.72]}, "by_charge": {"+3": {"nearest_atoms_Å": {"O": [1.85, 1.87]}, "guest_off_its_site_Å": 0.16, "largest_move_of_a_host_atom_Å": 0.6, "the_cell's_moment_μB": 0, "moment_on_the_guest_μB": 3.69, "highest_filled_orbital": {"eV": -0.04, "percent_on_the_guest": 0}, "lowest_empty_orbital": {"eV": 4.34, "percent_on_the_guest": 22}}, "+1": {"nearest_atoms_Å": {"O": [1.65, 1.65, 1.66, 1.65]}, "guest_off_its_site_Å": 0.04, "largest_move_of_a_host_atom_Å": 0.09, "the_cell's_moment_μB": 2, "moment_on_the_guest_μB": 2.1, "highest_filled_orbital": {"eV": -0.06, "percent_on_the_guest": 0}, "lowest_empty_orbital": {"eV": 5.72, "percent_on_the_guest": 52}}, "0": {"nearest_atoms_Å": {"O": [1.73, 1.73, 1.74, 1.74]}, "guest_off_its_site_Å": 0.09, "largest_move_of_a_host_atom_Å": 0.15, "the_cell's_moment_μB": 3, "moment_on_the_guest_μB": 2.85, "highest_filled_orbital": {"eV": 0.58, "percent_on_the_guest": 16}, "lowest_empty_orbital": {"eV": 6.89, "percent_on_the_guest": 59}}, "-1": {"nearest_atoms_Å": {"O": [1.81, 1.81, 1.86, 1.86]}, "guest_off_its_site_Å": 0.19, "largest_move_of_a_host_atom_Å": 0.3, "the_cell's_moment_μB": 4, "moment_on_the_guest_μB": 3.69, "highest_filled_orbital": {"eV": 1.71, "percent_on_the_guest": 23}, "lowest_empty_orbital": {"eV": 8.93, "percent_on_the_guest": 46}}, "-2": {"nearest_atoms_Å": {"O": [2.0, 2.0, 2.01, 2.01]}, "guest_off_its_site_Å": 0.19, "largest_move_of_a_host_atom_Å": 0.44, "the_cell's_moment_μB": 5, "moment_on_the_guest_μB": 4.65, "highest_filled_orbital": {"eV": 3.22, "percent_on_the_guest": 45}, "lowest_empty_orbital": {"eV": 9.13, "percent_on_the_guest": 0}}}}}, "structure": {"host": {"relaxed_in": "r²SCAN", "relaxed_by": "our DFT code", "cell": {"a": 4.988, "c": 5.674}, "sites": [["Ge", "3a", 0.4511, 0, "1/3"], ["O", "6c", 0.093, 0.6968, 0.4232]], "starting_structure": "a measured one from the Crystallography Open Database"}, "defect_in_r²SCAN": {"supercell_vectors_Å": [[-4.988, -8.639, 0.0], [-9.975, 0.0, 0.0], [0.0, 0.0, -11.349]], "the_16_nearest_atoms_from_the_guest_by_charge_Å": {"+2": [["O", -0.95, 1.26, -0.49], ["O", -0.95, -1.26, 0.5], ["O", 0.95, -0.46, -1.28], ["O", 0.95, 0.46, 1.28], ["Ge", 1.63, -2.09, -1.9], ["Ge", 1.63, 2.09, 1.91], ["Ge", -0.89, -2.43, 2.0], ["Ge", -0.9, 2.44, -2.0], ["O", -1.73, -1.67, -2.38], ["O", -1.73, 1.66, 2.39], ["O", 1.36, -3.08, -0.48], ["O", 1.37, 3.09, 0.5], ["O", 0.79, 2.57, -2.39], ["O", 0.8, -2.57, 2.4], ["O", -1.79, 1.62, -3.24], ["O", -1.78, -1.62, 3.26]], "+1": [["O", -1.01, -1.27, 0.5], ["O", 0.97, 0.42, 1.33], ["O", -1.0, 1.28, -0.5], ["O", 0.96, -0.42, -1.34], ["Ge", -0.87, -2.4, 1.93], ["Ge", -0.87, 2.4, -1.93], ["Ge", 1.62, -2.01, -1.9], ["Ge", 1.62, 2.02, 1.89], ["O", 1.4, -3.03, -0.48], ["O", 1.4, 3.04, 0.48], ["O", -1.71, 1.69, 2.38], ["O", -1.71, -1.69, -2.38], ["O", 0.81, -2.58, 2.38], ["O", 0.81, 2.59, -2.38], ["O", -1.73, 1.65, -3.27], ["O", -1.73, -1.65, 3.27]], "0": [["O", -0.89, -1.4, 0.58], ["O", -0.89, 1.4, -0.58], ["O", 1.02, -0.29, -1.42], ["O", 1.03, 0.3, 1.41], ["Ge", 1.69, 1.87, 1.87], ["Ge", 1.7, -1.87, -1.87], ["Ge", -0.76, -2.49, 1.96], ["Ge", -0.76, 2.49, -1.96], ["O", -1.6, -1.72, -2.36], ["O", -1.6, 1.72, 2.36], ["O", 1.53, -2.93, -0.47], ["O", 1.53, 2.94, 0.46], ["O", 0.91, -2.72, 2.45], ["O", 0.91, 2.72, -2.45], ["O", -1.58, 1.75, -3.34], ["O", -1.58, -1.75, 3.34]], "-1": [["O", -0.76, -1.6, 0.44], ["O", -0.77, 1.6, -0.43], ["O", 0.99, -0.34, -1.56], ["O", 0.99, 0.33, 1.56], ["Ge", 1.75, 1.84, 1.91], ["Ge", 1.75, -1.85, -1.91], ["Ge", -0.62, 2.51, -1.9], ["Ge", -0.61, -2.51, 1.9], ["O", -1.5, 1.74, 2.4], ["O", -1.5, -1.75, -2.4], ["O", 1.68, 2.91, 0.49], ["O", 1.67, -2.91, -0.49], ["O", 1.05, 2.74, -2.45], ["O", 1.05, -2.75, 2.45], ["O", -1.43, 1.76, -3.3], ["O", -3.74, -0.42, -1.38]]}}}, "notes": {"on all the methods": ["Charges from +3 to −3 were calculated, in a supercell of 72 atoms whose images lie 10.0 Å apart. There, at one mean-value k-point, away from Γ, VASP relaxed 72 defect structures with PBEsol, and then, with r²SCAN, the best at each charge that the defect held. A relaxation stops, often at its first step in the second functional, once it is predicted to gain under 4 meV more in the first or 8 meV in the second (16 after its first step), and that gain is counted. One that runs out of steps may have up to 50 meV left. The size correction (after Kumagai and Oba) uses a static permittivity of 5.9 to 6.0 by axis. Of the structures in PBEsol, 32 began from random distortions, at charges of +3, +2, +1, 0, −1 and −2. Where PBEsol left other forms near the best there, the lowest few were relaxed in r²SCAN too. That stage found no clearly lower state that is counted.", "Only the nearest neighbours are listed, so longer bonds may be left out.", "Every value leaves out spin–orbit coupling, which in r²SCAN hardly changes the host's gap.", "The host was relaxed with its symmetry kept. On a coarser k-mesh that both codes took, VASP's gap with the supercell's PAW files differs from our DFT code's in HSE06 by −0.032 eV (−0.6%), and in DD-RSH-CAM by −0.039 eV (−0.5%).", "DD-RSH-CAM's share of exact exchange comes from the electronic permittivity in r²SCAN, and wasn't made self-consistent. Fitted to the screening in the random-phase approximation on r²SCAN's bands, its inverse range is 1.37 Å⁻¹.", "The search can still miss a lower structure. In 91 settled defects of a random sample, twelve further random starting structures at each charge that they held lowered the least energy at some Fermi level by over 0.1 eV in 11, in r²SCAN's first supercell. The median of those falls was 0.4 eV (17% of the gap), and the largest 1.9 eV. Counting unstable charges too, 27 of 424 states fell by over 0.1 eV. This record's values include no such further random structures.", "To scale any error here, 0.1 eV is 1.8% of this crystal's gap in HSE06. The tests and other runs of ours that the methods' notes cite mostly used earlier builds of the programs."], "on r²SCAN": ["Aligned by the mean electrostatic potential, HSE06's valence-band top lies 0.88 eV below r²SCAN's, and its conduction-band bottom 0.37 eV above r²SCAN's, whose gap is 4.24 eV with the supercell's settings. Unless it is said below, a deep level stays put while those edges move, so its depth changes by that edge's shift.", "With r²SCAN, VASP also relaxed the states that are stable or nearly so in a larger supercell, of 162 atoms whose images lie 14.3 Å apart, and corrected them likewise. That changed their energies by +0.03 eV at +2, 0.00 eV at +1, 0.00 eV at 0, −0.02 eV at −1 and −0.03 eV at −2. The results include those changes, while the structures and the relaxation that follows a capture are the first cell's. Any other charge takes the change of the nearest one that was repeated. Counting from the valence-band top, the first cell alone gave (+2/+1) at 0.47 eV; (+1/0) at 2.47 eV; (0/−1) at 4.01 eV.", "At a charge of +2, with one unpaired electron and 90% of the atoms' spin on one Mn, it has 4 O at 1.66 Å, where Ge had 4 O at 1.75 Å. At a charge of +1, with two unpaired electrons and 88% of the atoms' spin on one Mn, it has 4 O at 1.70 Å, where Ge had 4 O at 1.75 Å. At a charge of 0, with three unpaired electrons and 93% of the atoms' spin on one Mn, it has 4 O at 1.77 Å, where Ge had 4 O at 1.75 Å. At a charge of −1, with four unpaired electrons and 94% of the atoms' spin on one Mn, it has 4 O at 1.83 to 1.88 Å, where Ge had 4 O at 1.75 Å.", "At a charge of +1 the defect can capture an electron from the conduction-band bottom, which frees 3.02 eV. The atoms then move, by 3.5 amu^½ Å in mass-weighted distance, and give 1.16 eV to phonons, so the emission peaks at 1.86 eV. Of that relaxation, 0.32 eV is the correction for the cell's size, mostly for the ions' polarisation beyond it. The motion and its forces are only those within the cell. By the forces that set off that motion, the phonons' mean energy is 90 meV. That makes the band 0.76 eV wide at half its height in the cold, and 0.78 eV at 300 K. The two states' parabolas cross 0.75 eV up, which is the classical barrier to capture without light. Any error in HSE06's gap passes into these energies. Stiff modes rule the phonons' mean energy, and far softer ones the atoms' motion, so that Huang–Rhys factor can't be trusted. This isn't the light of a transition within Mn's own d or f shells, which wasn't calculated. In our tests of an earlier version of this method in GaN, emission peaks were 0.15 to 0.9 eV too low, or 4 to 26% of its gap.", "Where Mn has a partly filled d or f shell, its levels are less sure, since r²SCAN misplaces such a shell. At a charge of +3 a state with two unpaired electrons lay lowest in PBEsol, but had some of its charge in a band. So the one that was kept, with no unpaired electrons, may be an excited state, and that charge more stable than it seems.", "O₂ is taken as no richer than at 1000 K and 1 bar, and all else is at 0 K. With the Fermi level less than 0.43 eV above the valence-band top its energy is below zero, so it would form until it had pushed the Fermi level back.", "At a charge of +3, where it isn't stable, the last carriers may be the band's own, which only so small a cell holds near the defect. The size correction reaches 2.5 eV in the first supercell, so the energy at a charge of +3 is less sure. The level (+2/+1) lies inside r²SCAN's own valence band, and would leave the gap if it moved with that edge to HSE06's. By this method, the last hole at a charge of +2 is bound hardly more deeply, if at all, than one that traps itself in the perfect crystal, which gains 0.81 eV with its self-interaction avoided. So it may belong or pass to the host, and that charge may not be stable. HSE06 often makes so wide a gap too narrow, by a few tenths of an eV or, in the widest, by over 2 eV, so levels may lie further from one edge or both than is given, and one just inside the true gap may be missed. The edges' error also passes into the formation energies of charged states, and of those with a shallow or localised carrier.", "The chemical potentials rest on energies at 0 K in r²SCAN, by our DFT code, of the elements, the host and any competing phases, each relaxed within its symmetry and searched for lower magnetic states in small cells. Those phases were picked from lists of known and predicted crystals by earlier calculations and learned potentials' estimates, so one may have been missed. Unmeasured cells that seem to be only the host with a little of the guest weren't counted.", "The formation energy depends only on the difference between the two chemical potentials, and other pairs may give the same.", "The potentials depend on a compound of which our lists have no measured structure. If it isn't really so stable, the defect would usually cost less."], "on HSE06": ["Our DFT code then relaxed the perfect cell and eight of the defect's structures in HSE06, on the same lattice. The perfect cell's atoms moved by up to 0.06 Å, which gained 0.86 eV, and the defect's structures were given the same moves beforehand. The valence-band top and the gap of 5.58 eV are HSE06's by our DFT code for the crystal's own cell, whose atoms were relaxed likewise, but on a k-mesh and with its symmetry kept. That widened the gap by 0.10 eV.", "At each structure's end our DFT code searched for a lower electronic state, with the net spin free. The atoms were held in that search, so it can miss a state that is lower only once they have moved. For the states that count it found none more than 0.03 eV lower.", "At a charge of +3 the defect was also relaxed from the structure and spin that it has in DD-RSH-CAM, which gave no clearly lower state that it holds tightly.", "With r²SCAN, VASP also relaxed the states that are stable or nearly so in a larger supercell, of 162 atoms whose images lie 14.3 Å apart, and corrected them likewise. That changed their energies by +0.03 eV at +2, 0.00 eV at +1, 0.00 eV at 0, −0.02 eV at −1 and −0.03 eV at −2. HSE06 wasn't run in that cell, and its energies at those charges are given the same changes. Any other charge takes the change of the nearest one that was repeated.", "As the Fermi level rises through the gap, the defect's charge goes from +1 to 0, then −1, then −2. (+1/0) lies 1.99 eV above the valence-band top and 3.60 eV below the conduction-band bottom. (0/−1) lies 3.46 eV above the valence-band top and 2.12 eV below the conduction-band bottom. (−1/−2) lies 5.32 eV above the valence-band top and 0.26 eV below the conduction-band bottom.", "Counting from the valence-band top, the study from r²SCAN's energies, in HSE06's gap of 5.49 eV on r²SCAN's structure, has (+2/+1) at 0.45 eV; (+1/0) at 2.47 eV; (0/−1) at 3.99 eV.", "At a charge of +1, with two unpaired electrons and 84% of the atoms' spin on one Mn, it has 4 O at 1.67 Å, where Ge had 4 O at 1.72 Å. At a charge of 0, with three unpaired electrons and 89% of the atoms' spin on one Mn, it has 4 O at 1.75 Å, where Ge had 4 O at 1.72 Å. At a charge of −2, with five unpaired electrons and 91% of the atoms' spin on one Mn, it has 4 O at 2.01 Å, where Ge had 4 O at 1.72 Å.", "The defect's own relaxation in HSE06 gained 0.36 eV at +3, 0.04 eV at +2, 0.01 eV at +1, 0.01 eV at 0, 0.03 eV at −1 and 0.09 eV at −2.", "At a charge of −1 the defect can capture a hole from the valence-band top, which frees 3.46 eV. The atoms then move, by 3.0 amu^½ Å in mass-weighted distance, and give 1.20 eV to phonons, so the emission peaks at 2.26 eV. Of that relaxation, 0.33 eV is the correction for the cell's size, mostly for the ions' polarisation beyond it. The motion and its forces are only those within the cell. By the forces that set off that motion, the phonons' mean energy is 83 meV, and so the Huang–Rhys factor is 15. That makes the band 0.74 eV wide at half its height in the cold, and 0.77 eV at 300 K. The two states' parabolas cross 1.1 eV up, which is the classical barrier to capture without light. Any error in HSE06's gap passes into these energies. Stiff modes rule the phonons' mean energy, so the Huang–Rhys factor is a lower bound. This isn't the light of a transition within Mn's own d or f shells, which wasn't calculated. This hybrid's light, as it's calculated here, wasn't checked against measurement.", "Where Mn has a partly filled d or f shell, its levels are less sure, since its starting structures and spins come from semilocal functionals, and a hybrid too can misplace such a shell. That near the conduction-band bottom, and at so high a charge, (−1/−2) may not lie in the gap at all, given the error of the correction for the cell's size.", "HSE06 often makes so wide a gap too narrow, by a few tenths of an eV or, in the widest, by over 2 eV, so levels may lie further from one edge or both than is given, and one just inside the true gap may be missed."], "on DD-RSH-CAM": ["Our DFT code then relaxed the perfect cell and eight of the defect's structures in DD-RSH-CAM, on the same lattice. The perfect cell's atoms moved by up to 0.12 Å, which gained 3.44 eV, and the defect's structures were given the same moves beforehand. The valence-band top and the gap of 8.38 eV are DD-RSH-CAM's by our DFT code for the crystal's own cell, whose atoms were relaxed likewise, but on a k-mesh and with its symmetry kept. That widened the gap by 0.43 eV. DD-RSH-CAM's share of exact exchange falls from 100% at short range to 34% at long range, which is the inverse of the crystal's electronic permittivity, and is half way between at 0.3 Å.", "At each structure's end our DFT code searched for a lower electronic state, with the net spin free. The atoms were held in that search, so it can miss a state that is lower only once they have moved. At a charge of +3 the state that counts is that search's, with opposed moments and no net spin, and lies 4.16 eV below the state with no net spin from which the search began, which is part of its gain on relaxing.", "At a charge of +3 the defect was also relaxed from the structure and spin that it has in HSE06, which gave no clearly lower state that it holds tightly.", "With r²SCAN, VASP also relaxed the states that are stable or nearly so in a larger supercell, of 162 atoms whose images lie 14.3 Å apart, and corrected them likewise. That changed their energies by +0.03 eV at +2, 0.00 eV at +1, 0.00 eV at 0, −0.02 eV at −1 and −0.03 eV at −2. DD-RSH-CAM wasn't run in that cell, and its energies at those charges are given the same changes. Any other charge takes the change of the nearest one that was repeated.", "As the Fermi level rises through the gap, the defect's charge goes from +3 to +1, then 0, then −1, then −2. (+3/+1) lies 1.35 eV above the valence-band top and 7.03 eV below the conduction-band bottom. It takes more than one electron at once (negative U), and there the charge +2 lies 0.49 eV higher. (+1/0) lies 2.30 eV above the valence-band top and 6.08 eV below the conduction-band bottom. (0/−1) lies 4.02 eV above the valence-band top and 4.36 eV below the conduction-band bottom. (−1/−2) lies 6.67 eV above the valence-band top and 1.71 eV below the conduction-band bottom.", "Counting from the valence-band top, the study from r²SCAN's energies, in HSE06's gap of 5.5 eV, has (+2/+1) at 0.45 eV; (+1/0) at 2.47 eV; (0/−1) at 3.99 eV. That puts (+2/+1) 5.04 eV, (+1/0) 3.02 eV and (0/−1) 1.50 eV below HSE06's conduction-band bottom.", "At a charge of +1, with two unpaired electrons and 93% of the atoms' spin on one Mn, it has 4 O at 1.65 Å, where Ge had 4 O at 1.70 Å. At a charge of 0, with three unpaired electrons and 95% of the atoms' spin on one Mn, it has 4 O at 1.73 Å, where Ge had 4 O at 1.70 Å. At a charge of −1, with four unpaired electrons and 92% of the atoms' spin on one Mn, it has 4 O at 1.81 to 1.86 Å, where Ge had 4 O at 1.70 Å. At a charge of −2, with five unpaired electrons and 93% of the atoms' spin on one Mn, it has 4 O at 2.01 Å, where Ge had 4 O at 1.70 Å.", "The defect's own relaxation in DD-RSH-CAM gained 4.59 eV at +3, 0.76 eV at +2, 0.02 eV at +1, 0.04 eV at 0, 0.09 eV at −1 and 0.21 eV at −2.", "At a charge of 0 the defect can capture an electron from the conduction-band bottom, which frees 4.36 eV. The atoms then move, by 3.0 amu^½ Å in mass-weighted distance, and give 1.55 eV to phonons, so the emission peaks at 2.81 eV. Of that relaxation, 0.37 eV is the correction for the cell's size, mostly for the ions' polarisation beyond it. The motion and its forces are only those within the cell. By the forces that set off that motion, the phonons' mean energy is 103 meV, and so the Huang–Rhys factor is 15. That makes the band 0.94 eV wide at half its height in the cold, and 0.96 eV at 300 K. The two states' parabolas cross 1.3 eV up, which is the classical barrier to capture without light. Any error in DD-RSH-CAM's gap passes into these energies. Stiff modes rule the phonons' mean energy, so the Huang–Rhys factor is a lower bound. This isn't the light of a transition within Mn's own d or f shells, which wasn't calculated. This hybrid's light, as it's calculated here, wasn't checked against measurement.", "Where Mn has a partly filled d or f shell, its levels are less sure, since its starting structures and spins come from semilocal functionals, and a hybrid too can misplace such a shell.", "In the study in r²SCAN, the last hole at a charge of +3 is bound hardly more deeply, if at all, than one that traps itself in the perfect crystal, which gains 0.81 eV with its self-interaction avoided. So it may belong or pass to the host, and that charge may not be stable. In our tests on oxides of Zn, Cd or main-group metals, DD-RSH-CAM's gap was usually wider than the measured one, in nine of them by 0.7 eV on average. So this gap may be too wide, and levels may lie nearer one edge or both than is given.", "The search can miss holes that are trapped on separate anions, and the hybrid was given a further start for them only where its notes say so, on one choice of atoms. So a state with several holes may lie lower than any here, by some tenths of an eV or more, which would move or add levels on the valence band's side."]}, "run_times": ["HSE06 single point, with a search for lower states, in our DFT code, 2 runs (72 atoms): 269 to 528 s each on 8 vCPUs (AMD EPYC).", "HSE06 relaxation, with a search for lower states, in our DFT code, 10 runs (72 atoms): 313 to 3,978 s each on 8 vCPUs (AMD EPYC, Intel Xeon).", "HSE06 band edges of the host in our DFT code (9 atoms): 13 s on 16 vCPUs (AMD EPYC).", "HSE06 relaxation of the host's own cell in our DFT code (9 atoms): 27 s on 8 vCPUs (AMD EPYC).", "HSE06 band edges of the host in our DFT code (9 atoms): 71 s on 8 vCPUs (Intel Xeon).", "DD-RSH-CAM single point, with a search for lower states, in our DFT code, 2 runs (72 atoms): 865 to 919 s each on 8 vCPUs (AMD EPYC, Intel Xeon).", "DD-RSH-CAM relaxation, with a search for lower states, in our DFT code, 10 runs (72 atoms): 792 to 13,491 s each on 8 vCPUs (AMD EPYC, Intel Xeon).", "DD-RSH-CAM band edges of the host in our DFT code (9 atoms): 24 s on 16 vCPUs (AMD EPYC).", "DD-RSH-CAM relaxation of the host's own cell in our DFT code (9 atoms): 123 s on 8 vCPUs (Intel Xeon).", "DD-RSH-CAM band edges of the host in our DFT code (9 atoms): 52 s on 8 vCPUs (Intel Xeon).", "HSE06 single point of a reference in our DFT code, 2 runs (2 to 29 atoms): 20 to 1,838 s each on 8 vCPUs (AMD EPYC).", "r²SCAN single point, with a search for lower states, in our DFT code, 5 runs (72 atoms): 55 to 119 s each on 8 vCPUs (AMD EPYC, Intel Xeon).", "r²SCAN single point of a reference in our DFT code, 2 runs (2 to 29 atoms): 4 to 104 s each on 8 vCPUs (AMD EPYC)."]}